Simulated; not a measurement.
{"what": "Modifying a surface, as before an etch: added HCl, on hydroxylated monoclinic ZrO₂(001), with 7.5 bridging OH per nm²", "coverage": "4 HCl molecules in the cell, which is 3.7 per nm², or 1 for each (1×1) cell of the unreconstructed face", "series": "The coverage changes, through 1, 2, 4, 6 and 8 in the cell.", "method": "Plane-wave PAW DFT in our DFT code, with a smooth cutoff centred on 570 eV, a Γ-centred 2×2 mesh, a dipole correction, and Gaussian smearing of 0.02 eV, extrapolated to zero. Slabs and gases were relaxed in r²SCAN+rVV10. RPBE, rev-vdW-DF2 and HSE06 are single points on the r²SCAN+rVV10 structures and lattice, and of those only rev-vdW-DF2 has dispersion. The cell keeps the untreated lattice, so a modified layer can be strained. Energies have no zero-point, thermal or spin–orbit terms, and none is a barrier. Each slab's energy had a search for lower electronic states, spin-polarised ones included (a lighter one in HSE06). Each gas is the lowest of a few shapes, in each functional's own lowest spin, which needn't be the measured ground state.", "starting_surface": "Zr₃₂H₁₆O₇₂, over 107.3 Å². The slab was cut from the bulk crystal, with 4 trilayers, of which the lowest is held. Water was split on it, at places that were sought with the learned potential PET-MAD and ranked in r²SCAN+rVV10. Its back has the same ending, which is held too.", "search": "Basin hopping with short anneals, on the learned potentials PET-MAD-XS and PET-MAD-S (1.6), which have no spin, tried 10,339 structures, with the added atoms on the surface, in its bonds and beneath it. The lowest structures on like materials, at a lower coverage (repeated at other sites) and with other added elements were also tried here, first on a learned potential. The surface's own atoms could move, but none was added or lost. A structure didn't count if a molecule had come off (but for a hydride that hydrogen bonds hold), if two like added atoms had bonded, if one lay among the held atoms, or if it stood over 6 Å above the starting top. DFT calculated 16 of them and relaxed 5, with PET-MAD-S choosing the optimiser's steps. The lowest in this cell needn't be the real surface's form, nor one that it can reach.", "known_errors": "This surface's values haven't been checked against measurements. On elemental metals, r²SCAN+rVV10 overbound 14 measured adatoms by a mean 12% of their bonds (0.41 eV), and RPBE erred by 5%. Against nine measured enthalpies of reactions among main-group gases, the bare electronic energies were off by a mean 2% (0.16 eV) in r²SCAN+rVV10, 8% in RPBE, 5% in rev-vdW-DF2 and 2% in HSE06. Against four of tungsten's fluorides, which also lack spin–orbit coupling, r²SCAN+rVV10 overbound by a mean 7% (0.9 eV). Removal energies haven't been checked against measurements, and aren't etch rates. They can jump by several eV between coverages, with how well the hole heals. Of about 1,600 whose remaining atoms another calculation also reached, a fifth were over 10% lower with the rest in its lowest known form. RPBE's removal energies can be far below the others'. In one test each on Si, TiN and HfO₂, relaxing the slabs in RPBE at its own volume raised them by 1, 5 and 19% (up to 0.65 eV), which closed under a fifth of that difference. A second search, twice as hard and from another seed, ended over 0.05 eV a cell above or below the first in 3 of 78 plain overlayers, and in 33 of 76 rebuilt layers. Those 33 differed by a median 3% of the mean reaction energy (0.04 eV), and four by over 10%. On the same structures and one k-point, VASP differed from our DFT code by a mean 0.7% in both 173 reaction energies (0.01 eV) and 100 removal energies (0.03 eV).", "lowest_structure_in_r²SCAN+rVV10": "The added atoms lie on the surface, and break none of its back bonds. Still whole: 0 of the 4 HCl.", "reaction_energies_eV (negative is downhill)": [{"reaction": "HCl(g) → HCl(surface, split or whole)", "mean_from_the_starting_surface": {"r²SCAN+rVV10": -1.51, "RPBE": -0.61, "rev-vdW-DF2": -1.27, "HSE06": -1.18}, "methods_on_its_sign": "they agree", "mean_from_2_to_4_in_the_cell": {"r²SCAN+rVV10": -1.38, "RPBE": -0.56, "rev-vdW-DF2": -1.15, "HSE06": -1.08}}], "taking_off_an_atom": {"about": "The energy to take one atom of the surface into the gas, alone or with ligands from within 5 Å. PET-MAD-S ranked up to 12 unlike atoms that have enough within that reach, mostly with only their own and the nearest others, and DFT relaxed what the easiest of those left behind. That had no further search, so each value is an upper bound on its reaction's energy in this cell. A lone atom was taken from a modified site. Bonds and moves are net changes, since a like atom can drop into the hole. Only these products were tried.", "from_this_surface": [{"leaves_as": "H₂O(g)", "its_unpaired_electrons_in_r²SCAN+rVV10": 0, "energy_eV": {"r²SCAN+rVV10": 1.62, "RPBE": 0.36, "rev-vdW-DF2": 1.3, "HSE06": 1.18}, "methods_on_the_sign": "they agree", "bonds_cut": {"O–H": 1, "Zr–O": 2}, "its_ligands": "It had 1 of its 2 ligands, and took 1 from other atoms.", "atoms_tried": 5, "largest_move_of_the_rest_Å": 0.56}]}, "the_modified_layer": {"about": "All in r²SCAN+rVV10, as means over each group. For the surface's own atoms, two numbers are the values before and after the modification. Bonds are judged by distance. A back bond joins two of the starting surface's atoms, other than H and terminal groups, and counts as broken once it's 25% longer or another atom has gone into it. ICOHP (more negative for a stronger covalent bond, and not a bond energy) and the bond order ICOBI come from our DFT code's own, still provisional projection, and compare only between bonds of the same elements. Bader's charges are left out where their basins are in doubt. Löwdin's depend on the projection, and show only trends.", "added_atoms": [{"atoms": "4 Cl, bonded to 1 Zr", "height_over_those_Å": 2.31, "Bader_charge_e": -0.72, "Löwdin_charge_e": -0.49, "Cl–Zr": {"length_Å": 2.593, "ICOHP_eV": -3.31, "ICOBI": 0.55}}, {"atoms": "4 H, bonded to 1 O", "height_over_those_Å": 0.95, "Bader_charge_e": 0.63, "Löwdin_charge_e": 0.41, "H–O": {"length_Å": 0.967, "ICOHP_eV": -9.17, "ICOBI": 0.75}}], "lowest_and_highest_added_atom_over_the_starting_top_Å": [0.15, 0.73], "mean_distance_to_the_nearest_like_added_atom_Å": {"H": 5.13, "Cl": 5.13}, "the_surface's_atoms": [{"atoms": "4 O, bonded to 1 H of the added atoms", "rise_Å": -0.04, "Bader_charge_e": [-1.25, -1.28], "change_of_Löwdin_charge_e": 0.02, "back_bonds_an_atom": {"before": 2.0, "kept": 2.0}, "kept_back_bonds": {"to": "Zr", "length_Å": [1.991, 2.094], "ICOHP_eV": [-6.25, -4.48], "ICOBI": [0.896, 0.561]}}, {"atoms": "4 Zr, bonded to 1 Cl of the added atoms", "rise_Å": 0.11, "Bader_charge_e": [2.65, 2.68], "change_of_Löwdin_charge_e": 0.0, "back_bonds_an_atom": {"before": 6.0, "kept": 6.0}, "kept_back_bonds": {"to": "O", "length_Å": [2.11, 2.153], "ICOHP_eV": [-4.6, -4.1], "ICOBI": [0.612, 0.527]}}], "broken_back_bonds_in_the_cell": 0}, "levels_eV": {"about": "The edges are the highest filled and lowest empty levels on the mesh, from the vacuum over the top face. The whole slab's are often states of its untreated back, so the upper half's take only levels with a third or more of their weight above about the starting slab's middle, and can jump by 1 eV or more as a level crosses that share. They are a thin slab's, which may be surface states, and aren't the bulk's ionisation energy or electron affinity.", "edges": {"r²SCAN+rVV10": {"before": {"whole_slab": [-7.09, -2.69], "upper_half": [-7.09, -2.69]}, "after": {"whole_slab": [-7.96, -4.02], "upper_half": [-7.96, -4.02]}}, "HSE06": {"before": {"whole_slab": [-7.84, -2.32], "upper_half": [-7.84, -2.32]}, "after": {"whole_slab": [-8.6, -3.66], "upper_half": [-8.6, -3.66]}}}, "rise_of_the_vacuum_level_over_the_held_atoms'_potential": {"r²SCAN+rVV10": 1.3, "RPBE": 1.32, "rev-vdW-DF2": 1.22, "HSE06": 1.31}}, "other_structures": {"others_that_r²SCAN+rVV10_relaxed_to_within_0.01_to_0.2_eV_a_cell": 0, "some_with_other_sites_or_bonds (which needn't be the next lowest)": [{"r²SCAN+rVV10_energy_above_this_one_eV_a_cell": 0.72, "added_atoms": "4 Cl bonded to 1 Zr; 4 H bonded to 1 O. Broken bonds of the surface's own: 1."}]}, "structure": {"about": "Relaxed in r²SCAN+rVV10, in Cartesian Å, and without its 76 deepest atoms.", "cell": [[10.255, 0.0, 0.0], [0.0, 10.464, 0.0], [0.0, 0.0, 31.0]], "added": ["Cl 9.78 1.07 14.28", "Cl 4.65 1.07 14.28", "Cl 9.78 6.31 14.28", "Cl 4.65 6.31 14.28", "H 7.16 6.44 13.71", "H 2.03 6.44 13.71", "H 7.15 1.20 13.70", "H 2.02 1.20 13.70"], "others": ["H 3.41 3.21 13.60", "H 8.54 3.21 13.60", "H 8.54 8.44 13.60", "H 3.41 8.44 13.60", "H 0.81 9.77 13.18", "H 5.93 9.77 13.18", "H 0.81 4.54 13.18", "H 5.94 4.54 13.18", "O 7.98 9.00 13.04", "O 2.85 9.00 13.04", "O 2.85 3.77 13.04", "O 7.98 3.77 13.04", "O 7.32 6.41 12.75", "O 2.19 6.41 12.75", "O 7.32 1.18 12.75", "O 2.19 1.18 12.75", "O 0.40 9.45 12.35", "O 0.41 4.22 12.35", "O 5.53 9.45 12.35", "O 5.53 4.22 12.35", "Zr 8.98 0.21 11.97", "Zr 3.85 0.21 11.97", "Zr 3.85 5.44 11.97", "Zr 8.98 5.44 11.97", "Zr 1.68 2.80 11.50", "Zr 1.68 8.03 11.50", "Zr 6.81 8.03 11.50", "Zr 6.81 2.80 11.50", "O 10.20 1.66 11.18", "O 5.08 1.66 11.18", "O 10.20 6.89 11.18", "O 5.08 6.89 11.18", "O 8.35 9.23 10.51", "O 3.23 9.23 10.51", "O 8.35 3.99 10.51", "O 3.23 3.99 10.51", "O 2.74 6.53 10.28", "O 2.74 1.29 10.28", "O 7.87 6.53 10.28", "O 7.87 1.29 10.28", "O 0.86 8.81 9.67", "O 0.86 3.57 9.67", "O 5.99 8.81 9.67", "O 5.99 3.57 9.67"]}, "run_times": ["r²SCAN+rVV10 relaxation of the starting surface in our DFT code, with other functionals' single points (120 atoms): 1,897 s on 16 vCPUs (Intel Xeon).", "r²SCAN+rVV10 relaxations of a gas in our DFT code, with other functionals' single points, 2 runs (2 to 3 atoms): 291 to 800 s each on 8 vCPUs (AMD EPYC).", "relaxations with the treatment undone, on the learned potential PET-MAD-S (1.6): 62 s on 16 vCPUs (Intel Xeon).", "HSE06 single points in our DFT code, from r²SCAN+rVV10's states (120 atoms): 1,622 s on 32 vCPUs (AMD EPYC 9755).", "basin hopping on the learned potentials PET-MAD-XS and PET-MAD-S (1.6), 2 runs (128 atoms): 1,863 to 2,676 s each on 16 vCPUs (AMD EPYC, Intel Xeon).", "r²SCAN+rVV10 relaxations of a coverage's candidates in our DFT code, with other functionals' single points (128 atoms): 3,741 s on 16 vCPUs (Intel Xeon).", "relaxations with a learned potential, and not DFT, 3 runs (128 atoms): 1 to 5 s each on one shared H100.", "r²SCAN+rVV10 relaxations of the surfaces that products leave behind, in our DFT code, with other functionals' single points (125 atoms): 1,205 s on 16 vCPUs (Intel Xeon).", "HSE06 single points in our DFT code, from r²SCAN+rVV10's states (128 atoms): 80 s on one H100."]}